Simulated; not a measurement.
{"formula": "K2PdHgH6", "space_group": "Fm-3m", "property": "effective masses", "method": {"name": "r²SCAN without spin–orbit coupling or phonons, as the bare bands' conductivity masses, averaged over each edge's carriers at 300 K", "program": "The DFT code and BoltzTraP2 26.3.1", "known_error": "In our tests against HSE06 with spin–orbit coupling, r²SCAN's mean masses were 8% off for the electrons of 12 semiconductors and 13% off for the holes of nine, which were mostly too light."}, "notes": ["The distance to the next band is the least at one k-point, among the states within 0.1 eV of the edge.", "Spin–orbit coupling on its heavy atoms can change the masses markedly.", "Coordinates of k are in the reciprocal axes of the conventional cell.", "The remaining notes are on the crystal's structure and ground state.", "The gap in r²SCAN is typically 20 to 30% too narrow, by our tests.", "With spin–orbit coupling a gap in r²SCAN is usually too narrow, so it needn't be nearer the real one than the gap without."], "structure": {"cell": {"a": 8.337}, "sites": [["K", "8c", 0.25, 0.25, 0.25], ["Pd", "4a", 0, 0, 0], ["Hg", "4b", 0.5, 0.5, 0.5], ["H", "24e", 0.1972, 0, 0]], "relaxed_in": "r²SCAN", "starting_structure": "a calculated one from the Alexandria database"}, "values": {"electron_mass_mₑ": 0.29, "electron_density_of_states_mass_mₑ": 4.7, "effective_density_of_conduction_states_at_300_K_per_cm3": 2.6e+20, "conduction_bottom_at": "near k = (0.48, 0.48, 0)", "distance_to_the_next_conduction_band_eV": 0.0, "hole_mass_mₑ": 0.16, "hole_density_of_states_mass_mₑ": 0.49, "effective_density_of_valence_states_at_300_K_per_cm3": 8.7e+18, "valence_top_at": "L", "distance_to_the_next_valence_band_eV": 2.13}, "ground_state": {"method": "r²SCAN", "program": "dft", "energy_above_hull_meV_per_atom": 35, "magnetic_order": "none"}, "notes_on_the_results": {"notes": ["The conduction band comes within 0.02 eV of its bottom at L too."]}, "run_times": {"this_property": ["r²SCAN single point with band energies, 3 runs (10 atoms, 4×4×4 k-mesh): from 6 s (bands at 1 k-point) to 15 s (bands at 100 k-points) on 4 vCPUs (Intel Xeon), summing to 28 s.", "r²SCAN single point with band energies, 4 runs (10 atoms, 4×4×4 k-mesh): from 5 s (bands at 320 k-points) to 8 s (bands at 259 k-points) on 16 vCPUs (Intel Xeon), summing to 25 s.", "BoltzTraP2, band interpolation and Boltzmann transport (10 atoms, 3 bands, 601 irreducible k-points): 15 s on 4 vCPUs (AMD EPYC).", "Together these used 9.5 vCPU-minutes."]}}